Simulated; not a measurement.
{"material": "amorphous La₃₉Sc₃₁Al₃₀ oxide", "family": "amorphous high-κ oxides", "design": {"base": "La", "second": "Al", "second_percent": 30, "third": "Sc", "third_percent": 31, "fourth": null, "fourth_percent": 0, "nitrogen": 0}, "nominal_atomic_percent": {"Al": 12.0, "La": 15.6, "O": 60.0, "Sc": 12.4}, "method": "One cell of this glass, which learned potentials quenched from the melt and DFT then relaxed. One cell's values scatter about the glass's. Springs kept the hot anions from pairing. So fast a quench leaves more disorder than a real glass has, and the composition may really crystallise or unmix. VASP then calculated the cells in r²SCAN+rVV10 at one k-point, without spin. A cell counts as relaxed if no force is over 0.15 eV/Å. A learned potential proposes how the ions follow a strain or a field, and directions in which it slides are pinned. That can leave one cell's modulus a fifth too high. The moduli are Voigt's averages, an upper bound. Neighbours are counted within 1.32 times the cation's usual distance to its three nearest anions, and their means are over the cations. The mean bond length averages each kind of bond's median. The formation energy is from the elements' crystals and molecules, whose runs had their own cutoff and k-meshes, with no correction. The electrons' responses are plain r²SCAN's. The spectrum is of independent electrons on a finer mesh, with the empty bands raised by HSE06's shift. Tauc's line is fitted where α is 30,000 to 200,000 per cm, and no gap is given where it ends well below the cells' lowest transitions. The index is at 633 nm, from ε∞ in a finite field, with that spectrum's dispersion.", "check_against_measurements": {"summary": "Against measurements on dense films and bulk glasses of oxides and oxynitrides, this method's mean error, and its root-mean-square error in a change, were: density 1% low and 5% (45 cases); Young's modulus 18% low and 21% (29 cases); index 1% high and 3% (34 cases); dielectric constant κ 3% low and 37% (76 cases); Tauc gap 13% low and 23% (31 cases, and 1 with no value). Over amorphous materials of all sorts, they were 1% high and 2% for 50 bond lengths, and 1% high and 13% for 53 coordination numbers. No formation energy or thermal conductivity was compared.", "properties": {"density": {"bar": "met", "least_change_taken_as_resolved": "12%"}, "Young's modulus": {"bar": "missed, with an error in a change of 21% (23% among films), against a bar of 11% and 64% for predicting no change", "least_change_taken_as_resolved": "26%"}, "refractive index": {"bar": "missed, with an error in a change of 4.1% among films, against a bar of 3.5% and 19% for predicting no change", "least_change_taken_as_resolved": "7%"}, "dielectric constant κ": {"bar": "missed, with an error in a change of 37% (45% among films), against a bar of 15% and 90% for predicting no change", "least_change_taken_as_resolved": "57%"}, "Tauc gap": {"bar": "missed, with an error in a change of 23%, against a bar of 9% and 39% for predicting no change", "least_change_taken_as_resolved": "26%"}, "mean bond length": {"bar": "missed, with an error in a change of 2.7% among films, against a bar of 2% and 22% for predicting no change", "least_change_taken_as_resolved": "4%"}, "mean coordination number": {"bar": "missed, with an error in a change of 13% (15% among films), against a bar of 10% and 69% for predicting no change", "least_change_taken_as_resolved": "17%"}}}, "known_limit": "In the comparison with measurements, five of nine films with much La or Zr had a calculated κ of 1.6 to 1.8 times the measured one, though two of LaLuO₃ had a third too little. So a rise in κ that comes from adding either may not be real.", "atoms_in_the_cell": {"Al": 12, "La": 16, "O": 60, "Sc": 12}, "density_g_per_cm3": 4.732, "youngs_modulus_gpa": 94.292, "mean_coordination": 5.675, "mean_bond_length_angstrom": 2.213, "formation_energy_ev_per_atom": -3.595, "bulk_modulus_gpa": 86.281, "shear_modulus_gpa": 35.775, "failures": [], "structure_from_the_learned_potential": {"cubic_cell_side_angstrom": 11.238, "positions_angstrom": {"Al": [[4.255, 0.221, 3.316], [4.708, 9.938, 10.848], [8.984, 3.018, 0.017], [7.432, 5.066, 9.743], [9.734, 9.639, 2.713], [3.66, 0.896, 9.121], [4.937, 7.162, 10.806], [2.126, 2.089, 4.148], [1.218, 11.019, 2.458], [11.079, 3.271, 9.244], [4.574, 4.144, 4.38], [0.239, 8.974, 0.257]], "La": [[9.712, 5.401, 7.318], [2.039, 4.462, 6.435], [4.388, 4.129, 10.244], [1.533, 2.534, 0.529], [9.501, 6.648, 0.157], [0.587, 11.155, 8.709], [7.654, 1.616, 8.418], [7.126, 8.32, 8.495], [7.409, 2.596, 4.635], [0.823, 7.752, 5.012], [3.112, 7.524, 8.169], [8.523, 10.448, 11.106], [6.926, 10.417, 4.523], [5.755, 5.266, 7.05], [6.634, 8.064, 1.951], [10.244, 5.138, 3.214]], "O": [[5.56, 6.161, 0.97], [8.024, 4.563, 0.126], [7.731, 6.509, 6.731], [9.942, 6.386, 5.175], [0.285, 1.741, 9.93], [0.471, 9.924, 6.55], [3.04, 2.293, 9.975], [2.738, 4.488, 0.982], [2.943, 7.4, 3.326], [4.943, 3.222, 5.84], [7.772, 10.507, 9.008], [8.022, 9.989, 2.448], [1.16, 6.536, 7.026], [0.463, 7.486, 10.612], [8.21, 6.19, 2.32], [10.622, 11.078, 2.209], [1.47, 9.625, 1.262], [1.059, 1.594, 2.831], [8.03, 2.386, 2.336], [3.347, 6.513, 10.376], [9.193, 0.654, 4.678], [0.725, 4.442, 10.193], [2.916, 0.443, 7.49], [8.684, 6.224, 9.236], [6.633, 3.822, 8.824], [6.105, 4.292, 3.6], [10.359, 2.993, 1.156], [10.025, 0.741, 7.35], [10.762, 10.06, 10.336], [9.365, 3.399, 9.529], [0.05, 3.582, 7.523], [5.999, 6.164, 9.628], [6.472, 0.831, 6.086], [4.622, 9.741, 3.696], [1.17, 2.196, 5.578], [4.141, 5.711, 5.036], [5.807, 0.985, 3.184], [5.083, 8.619, 9.68], [7.76, 8.193, 11.083], [3.634, 5.164, 7.977], [8.022, 1.566, 10.987], [8.22, 9.292, 6.334], [1.13, 5.386, 4.382], [9.984, 3.137, 4.22], [3.07, 3.528, 3.717], [9.901, 8.985, 4.326], [6.513, 7.965, 4.35], [10.149, 8.565, 1.389], [0.67, 5.955, 1.775], [5.958, 10.921, 0.356], [3.062, 0.109, 2.074], [5.101, 7.552, 6.938], [5.189, 1.444, 8.466], [5.632, 3.177, 0.777], [2.925, 8.736, 5.972], [4.442, 8.599, 0.837], [3.359, 10.724, 10.073], [8.599, 3.268, 6.576], [1.558, 10.045, 3.908], [3.402, 0.897, 4.736]], "Sc": [[8.332, 7.595, 5.198], [6.677, 4.689, 1.71], [9.831, 10.444, 5.956], [4.648, 1.391, 6.553], [6.476, 1.479, 1.237], [2.224, 10.573, 5.765], [3.118, 9.088, 2.298], [10.398, 2.286, 6.081], [1.579, 5.904, 11.158], [4.472, 7.763, 4.983], [2.371, 5.481, 2.844], [9.969, 1.725, 2.779]]}}, "structure_relaxed_by_dft": {"cubic_cell_side_angstrom": 11.239, "positions_angstrom": {"Al": [[4.254, 0.244, 3.291], [4.691, 9.939, 10.852], [8.995, 3.021, 0.014], [7.425, 5.076, 9.744], [9.736, 9.65, 2.713], [3.667, 0.881, 9.128], [4.942, 7.167, 10.815], [2.122, 2.085, 4.16], [1.218, 11.026, 2.451], [11.102, 3.255, 9.245], [4.566, 4.144, 4.392], [0.243, 8.972, 0.263]], "La": [[9.721, 5.396, 7.313], [2.032, 4.481, 6.427], [4.4, 4.143, 10.265], [1.555, 2.519, 0.546], [9.504, 6.651, 0.149], [0.601, 11.119, 8.695], [7.661, 1.606, 8.412], [7.115, 8.323, 8.485], [7.415, 2.604, 4.634], [0.823, 7.762, 5.02], [3.105, 7.524, 8.183], [8.524, 10.442, 11.108], [6.92, 10.431, 4.515], [5.747, 5.256, 7.055], [6.637, 8.059, 1.948], [10.244, 5.136, 3.216]], "O": [[5.567, 6.147, 0.967], [8.03, 4.556, 0.108], [7.721, 6.508, 6.721], [9.928, 6.383, 5.174], [0.357, 1.729, 9.902], [0.475, 9.924, 6.528], [3.094, 2.282, 10.009], [2.724, 4.485, 0.998], [2.935, 7.407, 3.329], [4.932, 3.223, 5.852], [7.784, 10.501, 9.004], [8.023, 10.006, 2.445], [1.154, 6.558, 7.028], [0.458, 7.476, 10.627], [8.214, 6.189, 2.306], [10.629, 11.083, 2.203], [1.476, 9.624, 1.267], [1.046, 1.595, 2.849], [8.025, 2.45, 2.328], [3.347, 6.518, 10.395], [9.169, 0.641, 4.653], [0.717, 4.435, 10.206], [2.915, 0.435, 7.496], [8.688, 6.215, 9.228], [6.624, 3.827, 8.83], [6.098, 4.312, 3.624], [10.368, 2.996, 1.155], [10.028, 0.734, 7.345], [10.771, 10.055, 10.34], [9.386, 3.359, 9.526], [0.058, 3.588, 7.523], [5.995, 6.168, 9.63], [6.478, 0.849, 6.08], [4.612, 9.766, 3.686], [1.178, 2.162, 5.6], [4.114, 5.711, 5.045], [5.812, 1.004, 3.18], [5.072, 8.622, 9.682], [7.745, 8.191, 11.075], [3.619, 5.167, 7.982], [8.039, 1.556, 11.009], [8.216, 9.287, 6.323], [1.117, 5.391, 4.382], [10.005, 3.122, 4.224], [3.052, 3.535, 3.742], [9.91, 8.992, 4.319], [6.498, 7.974, 4.343], [10.139, 8.581, 1.381], [0.658, 5.962, 1.784], [5.938, 10.932, 0.348], [3.05, 0.147, 2.054], [5.096, 7.559, 6.943], [5.203, 1.403, 8.462], [5.645, 3.184, 0.786], [2.931, 8.743, 5.976], [4.449, 8.596, 0.843], [3.325, 10.697, 10.06], [8.61, 3.279, 6.571], [1.576, 10.05, 3.897], [3.408, 0.9, 4.729]], "Sc": [[8.313, 7.59, 5.188], [6.698, 4.676, 1.729], [9.827, 10.451, 5.954], [4.65, 1.387, 6.551], [6.482, 1.482, 1.236], [2.233, 10.58, 5.749], [3.116, 9.094, 2.313], [10.413, 2.291, 6.092], [1.58, 5.892, 11.168], [4.467, 7.76, 4.99], [2.368, 5.485, 2.853], [9.969, 1.732, 2.773]]}}, "run_times": ["melt and quench on the learned potential PET-MAD-S 1.6 (with VASP's single points, to correct its pressure), 6 runs (100 atoms): 5,728 to 9,083 s each on 4 vCPUs (AMD EPYC).", "r²SCAN+rVV10 relaxation in VASP, 6 runs (100 atoms): 486 to 2,522 s each on 16 vCPUs (AMD EPYC).", "r²SCAN response to a field in VASP, 4 runs (100 atoms): 1,860 to 6,368 s each on 16 vCPUs (AMD EPYC, Intel Xeon).", "r²SCAN response to a field in VASP (again, by damped steps, as the Born charges had missed their sum rule) (100 atoms): 4,557 s on 16 vCPUs (AMD EPYC).", "r²SCAN+rVV10 force constants in VASP, 4 runs (100 atoms): 1,145 to 2,547 s each on 16 vCPUs (AMD EPYC).", "r²SCAN+rVV10 elastic constants in VASP, 5 runs (100 atoms): 1,548 to 2,441 s each on 16 vCPUs (AMD EPYC).", "HSE06 levels in VASP, 4 runs (100 atoms): 346 to 536 s each on 16 vCPUs (AMD EPYC).", "r²SCAN optical spectrum in VASP, 4 runs (100 atoms): 1,318 to 1,855 s each on 16 vCPUs (AMD EPYC, Intel Xeon).", "r²SCAN+rVV10 elastic constants in VASP, with no result: 1,377 s on 16 vCPUs (Intel Xeon)."]}